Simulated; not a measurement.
{"formula": "Ba2AsBr", "space_group": "R-3m", "property": "relaxed structure and formation energy", "method": {"name": "r²SCAN+rVV10", "program": "dft"}, "notes": ["A learned potential took the relaxation's first steps, and DFT finished it. No distortion of lower symmetry was looked for, except any that an order of spins or orbitals brings, so the crystal may be unstable against one.", "The hull is built from a list of measured and predicted phases of these elements, in the same method. Most of those were relaxed by a learned potential and then loosely by DFT, which in a few left the potential's cell as it was.", "The formation energy is relative to bcc Ba, grey As and solid Br₂.", "Our list of phases has no other structure of this formula, so none was compared.", "The gap in r²SCAN+rVV10 is typically 20 to 30% too narrow, by our tests."], "values": {"formation_energy_eV_per_atom": -1.892, "energy_above_hull_meV_per_atom": 0, "cohesive_energy_eV_per_atom": 4.14, "band_gap_eV": 1.34, "gap_is_direct": true, "least_direct_gap_eV": 1.34, "density_g_per_cm3": 4.69, "volume_Å3_per_atom": 38.05, "magnetic_order": "none", "dimensions_of_bonding": 3, "is_polar": false, "nearest_neighbours_Å": {"Ba–As": 3.24, "Ba–Br": 3.5}, "neighbours": {"Ba": "3 As at 3.24 Å and 3 Br at 3.50 Å [BaAs₃Br₃ octahedron, angles 86 to 95°]", "As": "6 Ba at 3.24 Å", "Br": "6 Ba at 3.50 Å"}, "lowest_mixture_of_other_formulas": [{"formula": "Ba8As5Br", "space_group": "I-4", "share_of_atoms": 0.7, "formation_energy_eV_per_atom": -1.543, "structure_is_by_analogy": true}, {"formula": "BaBr2", "space_group": "Pnma", "share_of_atoms": 0.3, "formation_energy_eV_per_atom": -2.556, "structure_is_from": "the Materials Project"}], "energy_above_that_mixture_meV_per_atom": -45}, "structure": {"cell": {"a": 4.759, "c": 23.277}, "sites": [["Ba", "6c", 0, 0, 0.2599], ["As", "3a", 0, 0, 0], ["Br", "3b", 0, 0, 0.5]], "relaxed_in": "r²SCAN+rVV10", "before_relaxation": {"source": "a calculated one, made by putting other elements into a structure from the Materials Project or the Crystallography Open Database and relaxing it with the learned potential PET-OMat", "space_group": "R-3m", "cell": {"a": 4.805, "c": 23.96}, "sites": [["Ba", "6c", 0, 0, 0.2612], ["As", "3a", 0, 0, 0], ["Br", "3b", 0, 0, 0.5]]}}, "notes_on_the_results": {"notes": ["Through its 3 As and 3 Br, Ba shares edges with 12 Ba, and corners with 6 Ba (Ba–As/Br–Ba 180°).", "The relaxed crystal is itself among the listed phases, one from OQMD.", "No moments survive from a start with parallel spins.", "The band gap is direct, at the zone-boundary point k = (0, 0.5, 1). Here k is in the reciprocal axes of the conventional cell."], "on_the_method": {"known_error": "On compounds with a large volume per atom in our tests, it missed measured formation enthalpies by 0.06 eV per atom and volumes by 1.7% on average. Its competing phases and elements may have used any of our builds. Put on one zero, their energies agreed within 0.13 meV per atom in nine of ten, but about one magnetic run in fifty ended in another state."}}, "run_times": {"relaxation_and_ground_state": ["The learned potential PET-MAD, first guess at the structure, which DFT may not use (4 atoms): 13 s on 4 vCPUs (Intel Xeon).", "r²SCAN+rVV10 single point (4 atoms, 64 k-points, spin-polarised): 7 s on 4 vCPUs (AMD EPYC).", "r²SCAN+rVV10 relaxation, 2 runs (4 atoms): 10 s (64 k-points, 5 steps) and 15 s (256 k-points, 4 steps) on 4 vCPUs (AMD EPYC).", "r²SCAN+rVV10 single point with band energies, 2 runs (4 atoms, 64 k-points): 4 s (bands at 48 k-points) and 6 s (bands at 7 k-points) on 4 vCPUs (AMD EPYC).", "Together these used 3.7 vCPU-minutes."]}}